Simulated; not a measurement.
{"formula": "Nb2Fe3Ni", "space_group": "R-3m", "property": "relaxed structure and formation energy", "method": {"name": "r²SCAN", "program": "dft", "known_error": "On magnetic metals in our tests, it missed measured formation enthalpies by 0.08 eV per atom and volumes by 2% on average. Its competing phases and elements may have used any of our builds. Put on one zero, their energies agreed within 0.13 meV per atom in nine of ten, but about one magnetic run in fifty ended in another state."}, "notes": ["A learned potential took the relaxation's first steps, and DFT finished it. No distortion of lower symmetry was looked for, except any that an order of spins or orbitals brings, so the crystal may be unstable against one.", "The hull is built from a list of measured and predicted phases of these elements, in the same method. Most of those were relaxed by a learned potential and then loosely by DFT, which in a few left the potential's cell as it was.", "In our tests the cohesive energies of 22 transition metals missed by 0.4 eV per atom on average, and a compound carries its elements' errors in proportion.", "The states at the Fermi level are averaged over about 0.1 eV.", "The formation energy is relative to bcc Nb, ferromagnetic bcc Fe and ferromagnetic fcc Ni.", "Our list of phases has no other structure of this formula, so none was compared.", "r²SCAN puts the magnetic metals Cr, Fe and Co too low in energy beside many of their compounds, so one that has been made can seem unstable, most of all where that element is among its competing phases. In our tests, the formation energies of CoSb, Co₂P, Zr₂Co, HfCo₂, FeGe, FeSi and Cr₃Si lay about 0.1 to 0.2 eV per atom above measured ones, but those of Pt's alloys with Cr or Fe (CrPt₃, FePt, FePt₃ and Fe₃Pt) lay about as far below.", "r²SCAN can give a metal moments that are too large, or that the real one lacks, and can choose the wrong order."], "structure": {"cell": {"a": 4.795, "c": 12.018}, "sites": [["Nb", "6c", 0, 0, 0.3731], ["Fe", "9d", 0.5, 0, 0.5], ["Ni", "3a", 0, 0, 0]], "relaxed_in": "r²SCAN", "before_relaxation": {"source": "a calculated one from the Alexandria database", "space_group": "R-3m", "cell": {"a": 4.762, "c": 12.011}, "sites": [["Nb", "6c", 0, 0, 0.3773], ["Fe", "9d", 0.5, 0, 0.5], ["Ni", "3a", 0, 0, 0]]}}, "values": {"formation_energy_eV_per_atom": -0.065, "energy_above_hull_meV_per_atom": 25, "cohesive_energy_eV_per_atom": 5.32, "band_gap_eV": 0.0, "states_at_fermi_level_per_eV_per_atom": 1.05, "unenhanced_sommerfeld_coefficient_mJ_per_K2_per_mol_of_atoms": 2.47, "density_g_per_cm3": 8.58, "volume_Å3_per_atom": 13.3, "magnetic_order": "antiferromagnetic", "kind_of_order_is_decided_in_this_method": true, "net_moment_μB_per_formula_unit": 0.0, "dimensions_of_bonding": 3, "is_polar": false, "nearest_neighbours_Å": {"Fe–Fe": 2.4, "Fe–Ni": 2.43, "Nb–Ni": 2.81}, "neighbours": {"Nb": "3 Ni at 2.81 Å, 9 Fe at 2.84 Å and 4 Nb (3 at 2.93 and 1 at 3.05 Å)", "Fe": "4 Fe at 2.40 Å, 2 Ni at 2.43 Å and 6 Nb at 2.84 Å [icosahedron]", "Ni": "6 Fe at 2.43 Å and 6 Nb at 2.81 Å [icosahedron]"}, "lowest_mixture_of_other_formulas": [{"formula": "NbFe5", "space_group": "F-43m", "share_of_atoms": 0.6, "formation_energy_eV_per_atom": -0.019, "structure_is_from": "Alexandria"}, {"formula": "Nb7Ni6", "space_group": "R-3m", "share_of_atoms": 0.26, "formation_energy_eV_per_atom": -0.21, "structure_is_from": "the Materials Project"}, {"formula": "Nb2Ni", "space_group": "I4/mcm", "share_of_atoms": 0.14, "formation_energy_eV_per_atom": -0.169, "structure_is_by_analogy": true}], "energy_above_that_mixture_meV_per_atom": 25}, "run_times": {"relaxation_and_ground_state": ["The learned potential PET-OMat, first guess at the structure, which DFT may not use (6 atoms): 9 s on 4 vCPUs (AMD EPYC).", "r²SCAN single point, 2 runs (6 atoms, spin-polarised): 19 s (5×5×5 k-mesh) and 21 s (432 k-points, light settings) on 4 vCPUs (AMD EPYC).", "r²SCAN relaxation, 3 runs (spin-polarised): from 13 s (6 atoms, 8×8×8 k-mesh, 7 steps) to 38 s (12 atoms, 256 k-points, 7 steps) on 16 vCPUs (AMD EPYC), summing to 72 s.", "r²SCAN single point, 11 runs: from 6 s (6 atoms, 432 k-points, light settings) to 24 s (6 atoms, 11×11×11 k-mesh, spin-polarised) on 4 vCPUs (AMD EPYC), summing to 2.7 min.", "r²SCAN single point, 8 runs (12 atoms, spin-polarised): from 8 s (216 k-points, light settings) to 18 s (256 k-points, light settings) on 16 vCPUs (AMD EPYC), summing to 1.8 min.", "r²SCAN single point with band energies (12 atoms, 578 k-points, bands at 154 k-points, spin-polarised): 53 s on 16 vCPUs (Intel Xeon).", "Together these used 76 vCPU-minutes."]}}